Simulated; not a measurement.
{"formula": "CaCo2Zn9", "space_group": "I4_1/amd", "property": "magnetocrystalline anisotropy and orbital moments", "method": {"name": "r²SCAN with spin–orbit coupling, in the projected form, by second variation, summed by tetrahedra, without the spins' canting", "program": "dft", "known_error": "On 20 ferromagnetic metals in our tests, given their measured structures and orders, it had the measured easy direction for 16 and the anisotropy constant within a factor of two for 10, but another order can reverse its sign. r²SCAN has no unique form for spins that can tilt. On 60 random magnets with small cells, in the DFT code but with smearing, older PAW data and coarser k-meshes, the spin–orbit part in its multicollinear form, which we trust less, differed from the projected form's by a median of 21%, and had the other sign for 6."}, "notes": ["In the calculated order, spins are opposed in all of the Co–Co pairs at 4.02 Å and in none at 5.17 Å. The real crystal's pattern can be another.", "The anisotropy is for 0 K, and includes the dipolar energy. We haven't tested the orbital moments against measurements.", "The remaining notes are on the crystal's structure and ground state.", "r²SCAN puts the magnetic metals Cr, Fe and Co too low in energy beside many of their compounds, so one that has been made can seem unstable, most of all where that element is among its competing phases.", "r²SCAN can give a metal moments that are too large, or that the real one lacks, and can choose the wrong order."], "caution": "Some of these results are doubtful; see the notes after them.", "values": {"anisotropy_constant_MJ_per_m3": -0.0047, "anisotropy_energy_meV_per_magnetic_atom": -0.0026, "easy_plane_at_right_angles_to": "c", "direction_is_clear_of_the_k_point_error": false, "orbital_moments_μB": {"spins along c": {"Co": 0.09}, "spins along a": {"Co": 0.093}}}, "structure": {"origin_choice": 2, "cell": {"a": 10.337, "c": 6.705}, "sites": [["Ca", "4a", 0, 0.75, 0.125], ["Co", "8d", 0, 0, 0.5], ["Zn", "4b", 0, 0.25, 0.375], ["Zn", "32i", 0.1219, 0.0435, 0.19]], "relaxed_in": "r²SCAN", "starting_structure": "a calculated one from the Alexandria database"}, "ground_state": {"method": "r²SCAN", "program": "dft", "energy_above_hull_meV_per_atom": 53, "magnetic_order": "antiferromagnetic"}, "notes_on_the_results": {"notes": ["Spin–orbit coupling is added to the collinear state by second variation. In r²SCAN the spin moments within atomic spheres are Co ±1.49 μB.", "The spins come out lying in the plane at right angles to c. Along c they cost 0.0026 meV per magnetic atom more, so K = −0.0047 MJ/m³, to within about 0.0123 from the k-points and how they are summed. K is too near its error, so which direction is easier isn't settled.", "In meV per magnetic atom, the energy along a less that along c is made of −0.0054 from spin–orbit coupling in second variation with smearing, +0.0009 from removing the smearing and +0.0019 from the dipolar fields between the atoms (without a sample's shape). Half the change in each element's spin–orbit energy is Ca +0.0013, Co +0.0249, Zn −0.0325. That splits what two elements cause together equally between them, and would add up to the first part if second order were exact.", "Orbital moments are means over a site's atoms, projected on orthogonalised (Löwdin) atomic orbitals, in second variation, and positive where parallel to the atom's spin.", "The elements' parts nearly cancel, so second variation may be far off a self-consistent result.", "The dipolar part is summed over the spin density of the run without spin–orbit coupling. It leaves out each atom's field on itself, taking an atom to be all the points that lie nearest to it. With touching spheres as the atoms, it would be +0.0023 meV per magnetic atom, in place of +0.0019.", "In its projected form, r²SCAN sees the spin density only along the direction that is being tested, so a tilt of the spins away from that direction has no exchange field. Symmetry lets the spins cant when they lie along some of these directions. The projected form leaves out the energy of that canting, which can exceed the whole anisotropy, and reverse its sign.", "By the DFT code's own check, the state without spin–orbit coupling may be unstable. No lower one was sought, and it could have another anisotropy.", "The finest k-mesh has 1,728 points. The directions' energies are summed on it by tetrahedra, which have no smearing but converge more slowly with the k-mesh. The density, the spin and orbital moments and the elements' shares have a Gaussian smearing of 0.1 eV. The PAW data and the cutoff, of 561 eV, are the defaults of the DFT code."]}, "run_times": {"this_property": ["r²SCAN single point (24 atoms, 6×6×6 k-mesh, spin-polarised): 45 s on 16 vCPUs (Intel Xeon).", "NumPy and SciPy, dipolar sum over the spin density: 9 s on 16 vCPUs (Intel Xeon).", "r²SCAN single point with force-theorem magnetic anisotropy, continued from the converged state (24 atoms, 6×6×6 k-mesh, 12×12×12 k-mesh for the non-self-consistent bands, spin-polarised): 6.5 min on 16 vCPUs (Intel Xeon).", "Together these used 2.0 vCPU-hours."]}}